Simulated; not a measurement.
{"formula": "Rb3WF6", "space_group": "P4/mnc", "property": "band gap", "method": {"name": "HSE06, without phonons or spin–orbit coupling", "program": "dft", "known_error": "In our one test on a magnet of a 4d or 5d metal HSE06's gap was about 2 eV wider than the measured one, and in 44 magnetic insulators of 3d metals it missed by 0.7 eV on average."}, "notes": ["The least direct gap is taken within one spin.", "Spin–orbit coupling, which is left out, may change this gap.", "An atomic sphere holds only a third to three quarters of a 4d or 5d ion's spin.", "The remaining notes are on the crystal's structure and ground state.", "The gap in r²SCAN+U may be too narrow, but a U on Mo or W can also open a gap in a crystal that is really a metal.", "The magnetic orders were compared without spin–orbit coupling, which is strong on W, and can change which is lowest.", "r²SCAN+U can choose the wrong magnetic order, or give one to a crystal that really has none."], "caution": "The crystal's structure or ground state is in some doubt; see the notes after the results.", "structure": {"cell": {"a": 6.433, "c": 9.494}, "sites": [["Rb", "2a", 0, 0, 0], ["Rb", "4d", 0, 0.5, 0.25], ["W", "2b", 0, 0, 0.5], ["F", "4e", 0, 0, 0.2805], ["F", "8h", 0.2076, 0.3629, 0]], "relaxed_in": "r²SCAN+U (U = 3 eV on W)", "starting_structure": "a calculated one from the Alexandria database"}, "values": {"band_gap_eV": 2.49, "gap_type": "indirect", "valence_top_at": "A", "conduction_bottom_at": "Γ", "least_direct_gap_eV": 2.55, "least_direct_gap_at": "Γ", "band_gap_with_spin_orbit_eV": null, "sizes_of_the_largest_moments_within_atomic_spheres_μB": {"W": 1.5}}, "ground_state": {"method": "r²SCAN+U", "program": "dft", "energy_above_hull_meV_per_atom": 13, "band_gap_eV": 2.79, "band_gap_with_spin_orbit_eV": 2.7, "magnetic_order": "ferromagnetic", "kind_of_order_is_decided_in_this_method": false}, "notes_on_the_results": {"notes": ["Both edges belong to the majority spin.", "HSE06 with spin–orbit coupling isn't set up here for magnets. The change that the coupling makes in r²SCAN+U would leave a gap of 2.40 eV, but what it does to this partly filled shell there needn't hold in HSE06.", "The remaining notes are on the crystal's structure and ground state.", "The lowest calculated mixture of competing phases rests on the fitted energy of W, with which that metal's compounds are usually off by 0.1 eV for each of its atoms, and seldom by over 0.3. Alloys and other metal-rich compounds of W are left out in r²SCAN+U, and one of them might lower the mixture.", "The magnetic order is undecided, since the lowest states are too close to rank with confidence.", "The gap depends on the order: in r²SCAN+U and on the same k-points, another state, with opposed spins and no net moment, has a gap that is 0.12 eV wider."]}, "run_times": {"this_property": ["HSE06 single point, 2 runs (20 atoms, 32 k-points, spin-polarised): 35 to 50 s each on 16 vCPUs (Intel Xeon).", "PBEsol+U single point (20 atoms, 8 k-points, spin-polarised): 12 s on 4 vCPUs (Intel Xeon).", "Together these used 23 vCPU-minutes."]}}